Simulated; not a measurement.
{"formula": "SrCo2Si2", "space_group": "I4/mmm", "property": "dilute substitutional solute", "of": {"solute": "B", "on_the_site_of": "Si"}, "method": {"name": "r²SCAN supercell, relaxed in a fixed cell and corrected for its strain", "program": "dft", "known_error": "In pure non-magnetic metals, plain r²SCAN missed 22 measured heats of solution by 0.13 eV on average and up to 0.5, 32 changes of volume by 0.6 Å³ and up to 3.8, with transition metals' the worst, and 18 bindings with a vacancy by 0.07 eV and up to 0.2, and all three heats at saturation were 0.3 to 0.7 eV too high; no compound was checked."}, "notes": ["One atom of B took the place of one of Si in a supercell of 60 atoms that repeats every 10.8 Å, and the atoms were relaxed in the fixed cell."], "structure": {"cell": {"a": 3.906, "c": 10.832}, "sites": [["Sr", "2a", 0, 0, 0], ["Co", "4d", 0, 0.5, 0.25], ["Si", "4e", 0, 0, 0.3516]], "relaxed_in": "r²SCAN", "starting_structure": "a calculated one from the Materials Project"}, "values": {"replaces": "Si", "heat_of_solution_from_its_element_eV": -0.22, "chemical_potential_of_the_replaced_atom_for_that_heat_from_its_element_eV": -1.01, "heat_of_solution_at_saturation_eV": 0.37, "change_of_volume_Å3_per_solute_atom": -5.0}, "ground_state": {"method": "r²SCAN", "program": "dft", "energy_above_hull_meV_per_atom": 0, "magnetic_order": "none"}, "notes_on_the_results": {"notes": ["Its heat of solution on Si is −0.22 eV, counted from α-rhombohedral B (space group R-3m), so dissolving it gives off heat. That is for the growth of the host that favours the solute most, with a chemical potential, counted from the element at 0 K, of −1.01 eV for Si, in equilibrium with elemental Co and solid SrCoSi (structure by analogy). At saturation the heat on Si is 0.37 eV, with chemical potentials, counted from the elements at 0 K, of −0.57 eV for B and −0.99 eV for Si, in equilibrium with solid SrCo₂B₂ from Alexandria. That heat depends on how stable solid SrCo₂B₂ really is, for which only a predicted structure was used. The higher the heat at saturation, the less dissolves there. The other elements' sites weren't calculated, and may be cheaper.", "Relaxing moves the nearest atoms: 4 Co by 0.07 Å inwards. The B ends 0.44 Å off the site, and as nearest neighbours has 4 Co at 1.98 Å. By the cell's stress and the host's bulk modulus, each atom of B would shrink the crystal by 5.0 Å³, or 30% of a mean atom's volume. This state has no moments, and no run started with one on the solute.", "No site between the atoms was calculated, and B usually prefers one in a metal. The cell was relaxed again after the B had been pushed 0.3 Å off its place, so that no symmetry could hold it. That gained no more than 0.02 eV. A lower form may still have been missed. Zero-point motion and the entropy of vibrations are left out."]}, "run_times": {"this_property": ["Choice of a supercell: 2 s on 16 vCPUs (AMD EPYC).", "r²SCAN single point, 3 runs (5 atoms, 1,728 k-points): 6 to 13 s each on 4 vCPUs (AMD EPYC), summing to 29 s.", "r²SCAN single point, 2 runs (60 atoms): 36 s (16 k-points, spin-polarised) and 2.2 min (144 k-points) on 16 vCPUs (AMD EPYC).", "r²SCAN relaxation in a fixed cell, 3 runs (60 atoms, 16 k-points): from 45 s (4 steps) to 61 s (5 steps) on 16 vCPUs (AMD EPYC), summing to 2.6 min.", "Together these used 89 vCPU-minutes.", "Its runs, timed or not, include those on the perfect crystal, but not any shared ones behind its elements' energies and its competing phases."]}}